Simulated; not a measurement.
{"step": "CH2CO* → CH2* + CO*", "face": "RuAl(110)", "about": "Part of a network of reactions for the thermal atomic layer deposition of RuAl on itself. The slab was cut from the crystal at rev-vdW-DF2's lattice (a = 2.993 Å), and is 6.3 Å thick, with its lowest 50% of atoms held and Al and Ru outermost. In rev-vdW-DF2 its surface energy is 42% above that of the lowest face that was tried, (100), at chemical potentials midway between those of the film's equilibria with its two neighbouring solids. In rev-vdW-DF2's tests of this slab with Cl, CO and an adatom, a finer k-mesh than the energies' moved an energy of adsorption by up to 0.007 eV (0.4%), a wider cell (where the site was the same) by 0.01 eV (0.6%), and more held layers by 0.05 eV (2.7%), where the percentages are of those energies' mean size. The clean slab has no moment in rev-vdW-DF2, but r²SCAN+rVV10 has a magnetic state that is 1 meV an atom lower, which isn't used.", "method": "Plane-wave PAW DFT in our DFT code. rev-vdW-DF2 made the structures and vibrations, from starts that learned potentials proposed, and r²SCAN+rVV10, optB88-vdW and RPBE are single points on those structures. optB88-vdW is close kin to rev-vdW-DF2, so their agreement shows little, and RPBE has no dispersion, so it binds large fragments too weakly. A star marks what is adsorbed. Each fragment is alone in its cell on a clean face, where a film that grows is crowded and rough. Energies are electronic, with no zero-point energy unless they say so. The slab is Al32Ru32, with its lowest 32 atoms held, in a cell of 1.01 nm² by 22.5 Å, with a dipole correction. Its k-mesh is 2×2 shifted for structures and 3×3 for energies, which are extrapolated from a Gaussian smearing of 0.2 eV. Each energy had a search for lower electronic states. rev-vdW-DF2's also tested for a magnet, and the other methods have spin only where it found one. Wavenumbers are with the slab held still, so by the reduced mass the stretch of a bond to one of its atoms is too low, by up to about half where that atom is much the lighter. Reactants and products are each at their lowest found, and apart, from runs that aren't among those timed here. Free molecules and solids were relaxed in rev-vdW-DF2 too, in cells and meshes of their own, and each method has one cutoff for them and the slab. Atoms count as bonded within 1.22 times the sum of their covalent radii plus 0.1 Å, and hollows of different stacking aren't told apart.", "search": "The learned potential PET-MAD began 18 scans and 40 guesses with the bonds half made, and refined the lowest, which it also tried at 24 other places. Another learned potential climbed from 32 copies of the lowest tops. DFT tried 2 of the lowest paths, and a lower one may exist. Moves between sites and conformers are taken to be faster than the step. One calculator jumped between all these structures, which is the likely cause of any warning on its trajectory's energy.", "known_errors": ["Against 15 barriers of small molecules on Ru, Rh, Ir and NiAl, derived from measurements (three are those of functionals that match molecular beams, one of them RPBE), the mean absolute error was 0.41 eV (46% of the mean size) in rev-vdW-DF2, 0.50 (55%) in r²SCAN+rVV10, 0.35 (39%) in optB88-vdW and 0.16 (18%) in RPBE. On average rev-vdW-DF2 put the 7 from the gas 0.56 eV (77%) too low, the 5 splittings on the surface 0.29 eV (31%) too low and the 3 recombinations 0.28 eV (22%) too high. In rev-vdW-DF2, 29 differences between them of over 0.2 eV (0.87 on average) were 58% off, and 86% had the right sign. So rev-vdW-DF2 missed our pass mark (0.2 eV and 25%, with differences under 50% off and 85% right in sign). RPBE met it. Trends between faces are barely tested. No measured case had a halogen, a precursor or a large ligand, or was on Mo or a silicide.", "A random 162 steps were searched again on PET-MAD alone, about three times as hard and from another seed. In rev-vdW-DF2 its top was over 0.1 eV lower (about 14% of a typical barrier) in 24, and that much higher in 11. Only 10 of the lower ones were converged saddles that lead to the products, and those were at most 0.5 eV lower.", "As a test of the program alone, VASP made r²SCAN+rVV10 single points on the same structures for 1099 steps of smaller fragments without spin. Its barriers differed from our DFT code's by a mean 0.004 eV (0.6% of their mean size), and by at most 0.03."], "outcome": "The top is a saddle that was converged on DFT's forces, with a negative curvature along its mode. DFT relaxations from its two sides gave the structures before and after it. Those could stop at 0.05 eV/Å, so either may be a shelf and no true minimum. The saddle's mode hardly changes the reacting C–C distance, so it's mainly another motion, such as a turn, a slide or an approach to the slab.", "top_above_the_reactants_eV": {"rev-vdW-DF2": 0.64, "r²SCAN+rVV10": 0.7, "optB88-vdW": 0.65, "RPBE": 0.41, "range": "0.29 eV, 48% of their mean size (0.06 eV without RPBE)"}, "top_above_the_free_molecule_eV": {"rev-vdW-DF2": -1.49, "r²SCAN+rVV10": -1.67, "optB88-vdW": -1.42, "RPBE": -0.76, "range": "0.91 eV, 68% of their mean size (0.25 eV without RPBE)", "signs": "agree"}, "reaction_energy_eV": {"rev-vdW-DF2": -0.6, "r²SCAN+rVV10": -0.67, "optB88-vdW": -0.59, "RPBE": -0.87, "range": "0.28 eV, 41% of their mean size (0.08 eV without RPBE)", "signs": "agree"}, "rates": {"about": "By transition-state theory, at kT/h over the highest in free energy of the top and the two sides, with no tunnelling, diffusion or count of equivalent paths. Where two fragments meet, a constant is per site, and is to be multiplied by both coverages. The adsorbate's atoms vibrate harmonically on a rigid slab, with imaginary modes and those under 50 cm⁻¹ raised to that, which understates the entropy of what is loosely bound.", "°C": [200, 300, 400], "forward": {"rev-vdW-DF2_zero_point_change_to_the_top_eV": -0.03, "rev-vdW-DF2_prefactor_over_the_top_at_300_°C_per_s": "1.5e+13", "log10_rate_constant_per_s": {"rev-vdW-DF2": [6.6, 7.8, 8.6], "r²SCAN+rVV10": [6.0, 7.3, 8.2], "optB88-vdW": [6.5, 7.7, 8.5], "RPBE": [9.0, 9.8, 10.3], "range": [3.0, 2.5, 2.1], "range_without_RPBE": [0.6, 0.5, 0.4]}}, "backward": {"rev-vdW-DF2_zero_point_change_to_the_top_eV": 0.06, "rev-vdW-DF2_prefactor_over_the_top_at_300_°C_per_s": "8.3e+11", "log10_rate_constant_per_s": {"rev-vdW-DF2": [-1.9, 0.5, 2.2], "r²SCAN+rVV10": [-3.2, -0.6, 1.2], "optB88-vdW": [-1.9, 0.5, 2.1], "RPBE": [-2.3, 0.1, 1.8], "range": [1.3, 1.1, 1.0], "range_without_RPBE": [1.3, 1.1, 1.0]}}, "from_the_gas": {"about": "Of an ideal gas that is trapped at every collision, and then either leaves or takes this step, on 15 sites a nm².", "collisions_per_site_and_s_at_10_Pa": [12000.0, 11000.0, 10000.0], "log10_chance_per_collision": {"rev-vdW-DF2": [0.0, 0.0, 0.0], "r²SCAN+rVV10": [0.0, 0.0, 0.0], "optB88-vdW": [0.0, 0.0, 0.0], "RPBE": [0.0, 0.0, -0.1], "range": [0.0, 0.0, 0.1], "range_without_RPBE": [0.0, 0.0, 0.0]}}}, "in_rev-vdW-DF2": {"apart": {"CH2CO*": "C to 1 Ru; C to 1 Al and 2 Ru; O to 1 Al and 1 Ru", "CH2*": "C to 1 Al and 2 Ru", "CO*": "C to 1 Ru"}, "along_the_path": {"before": {"eV_against_the_top_on_the_structures_mesh": -0.25, "parting_C1–C4_Å": 1.42, "bonded": "C to 1 Ru (×2); O to 1 Ru"}, "top": {"eV_against_the_top_on_the_structures_mesh": 0.0, "parting_C1–C4_Å": 1.49, "bonded": "C to 1 Al and 1 Ru; C to 1 Ru"}, "after": {"eV_against_the_top_on_the_structures_mesh": -1.11, "parting_C1–C4_Å": 2.92, "bonded": "C to 1 Al and 2 Ru; C to 2 Ru"}}, "at_the_top": {"bonds_to_the_slab_Å": {"C1–Ru(s)": [2.21], "C1–Al(s)": [2.5], "C4–Ru(s)": [1.94]}, "own_bonds_Å": {"C1–H2": 1.1, "C1–H3": 1.1, "C1–C4": 1.49, "C4–O5": 1.21}, "bader_charge_e": -0.57, "bader_charges_e": {"C1": -0.34, "H2": 0.06, "H3": 0.03, "C4": 0.76, "O5": -1.08}, "work_function_eV": {"clean": 4.91, "with_it": 5.01}, "d_band_centre_of_the_bonded_atoms_when_clean_eV": -0.83, "largest_move_of_a_slab_atom_Å": 0.13, "wavenumbers_cm-1": "82i 71 106 284 372 393 581 688 803 890 947 1352 1658 2905 3015", "structure_Å": "C1 0.00 0.00 2.00; H2 0.92 0.25 2.55; H3 -0.86 0.61 2.33; C4 -0.35 -1.44 1.91; O5 -0.82 -2.32 2.61; Al(s) -0.70 1.34 0.01; Ru(s) 0.24 -1.09 0.09"}}, "notes": ["No barrier was sought between the gas and its adsorbed state."], "run_times": ["a search for a fragment's poses with the learned potential PET-MAD (69 atoms): 270 s on 16 vCPUs (AMD EPYC).", "a search for a step's saddles with the learned potential PET-MAD (69 atoms): 1,052 s on 16 vCPUs (AMD EPYC).", "rev-vdW-DF2 search for a saddle and its ends in our DFT code, with the learned potential PET-MAD choosing the steps, 2 runs (69 atoms): 312 to 327 s each on 16 vCPUs (AMD EPYC, Intel Xeon).", "rev-vdW-DF2 relaxation of a slab in our DFT code (64 atoms): 22 s on 16 vCPUs (AMD EPYC).", "rev-vdW-DF2 single point on a slab in our DFT code, with a search for lower electronic states, 3 runs (64 to 69 atoms): 40 to 566 s each on 16 vCPUs (AMD EPYC, Intel Xeon).", "r²SCAN+rVV10 single point on a slab in our DFT code, with a search for lower electronic states, 2 runs (64 to 69 atoms): 60 to 183 s each on 16 vCPUs (AMD EPYC, Intel Xeon).", "optB88-vdW single point on a slab in our DFT code, with a search for lower electronic states, 2 runs (64 to 69 atoms): 61 s each on 16 vCPUs (Intel Xeon).", "RPBE single point on a slab in our DFT code, with a search for lower electronic states, 2 runs (64 to 69 atoms): 22 to 37 s each on 16 vCPUs (AMD EPYC, Intel Xeon).", "searches for saddles and their ends with a learned potential, and not DFT (69 atoms): 15 s on one shared H100.", "rev-vdW-DF2 force constants of an adsorbate by finite differences in our DFT code (69 atoms): 351 s on 16 vCPUs (AMD EPYC)."]}